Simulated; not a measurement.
{"guest": "Ge", "face": "C49-TiSi₂(021)", "about": "Ge in place of Ti, from the face inwards. That bears on whether it gathers at the face of a growing film of TiSi2, or is buried in it. The face was cut from the crystal with a = 3.54, b = 13.59, c = 3.57 Å, with Si outermost. By rev-vdW-DF2's static energies this ending would take up more Si even at the film's Si-poor limit, so the real face would probably be partly covered.", "method": "Plane-wave PAW DFT in VASP 6.6.1, with its usual datasets at 450 eV. rev-vdW-DF2 made the structures, from the proposals of the learned potential PET-MAD. RPBE, BEEF-vdW and r²SCAN+rVV10 are single points on those, with all lengths scaled to each one's own lattice. The face is an ideal one, in a small cell with no other defect, and energies are electronic unless they say otherwise. The slab is Ti24Si48, 11.8 Å thick with its lowest 24 atoms held, in a cell of 0.81 nm² by 25.3 Å. Its k-mesh is 2×2 shifted for structures and 4×4 shifted for energies, which are extrapolated from a Gaussian smearing of 0.2 eV, and have a dipole correction. The slab's runs have no spin, and each state was tested for a magnet from one start in rev-vdW-DF2. Against rev-vdW-DF2's, lengths are +0.8% in RPBE, -0.1% in BEEF-vdW, -0.4% in r²SCAN+rVV10. The guest is counted from solid Ge, and the atom that it replaces from solid Ti, which needn't be in equilibrium with this compound.", "search": "One Ti atom was replaced in each of 4 of its planes. At each site, PET-MAD relaxed 32 starts up to 1.5 Å off the site, and DFT the lowest one or two that stayed within 2.4 Å of it and left the other atoms on theirs. Any structure in which whole planes of the film had slid was set aside, even if lower, since these values are for the unfaulted film. The guest may be lower between the atoms, on top of the face, or where a neighbour has filled the site, none of which is sought here, and nor is any barrier.", "known_errors": ["Our check against measurements, mostly quoted ones, had only lone atoms in pure metals, with no halogen and only two on a lattice site. It added the interstitials' zero-point energies. For the deepest H's energy against the enthalpy of solution in the bulk, in 14 cases (H), rev-vdW-DF2 was off by a mean 0.11 eV (24% of their mean size), and by 21% in the changes between them, which met our mark. The first figure is 42% in RPBE, 52% in BEEF-vdW and 23% in r²SCAN+rVV10. For the face's state against the deepest, beside the enthalpy of segregation, in 15 cases (C, S, Si and H), rev-vdW-DF2 was off by a mean 0.29 eV (23% of their mean size), and by 56% in the changes between them, which missed our mark. The first figure is 25% in RPBE, 25% in BEEF-vdW and 30% in r²SCAN+rVV10. Those on a lattice site were off by 0.70 eV (50%) and 0.75 eV (79%), against measurements that we had marked beforehand as weak.", "In random samples, the differences between a case's states and tops moved by a mean 0.01 eV (1% of their mean size) and at most 0.10 eV, in 174 cases, with two more k-points each way in rev-vdW-DF2. Lone atoms' formation energies then moved by a mean 0.01 eV (1% of their mean size) and at most 0.14 eV, in 171 cases. The Bader charges' grid wasn't tested.", "Our DFT code, a second code with its own datasets, differed on the energies between states and tops by a mean 0.02 eV (1% of their mean size) and at most 0.14 eV, in 122 cases, and in r²SCAN+rVV10 by a mean 0.02 eV (1% of their mean size) and at most 0.15 eV, in 122 cases. It didn't repeat the formation energies.", "On lattice sites, a larger slab moved those differences in rev-vdW-DF2 by a mean 0.11 eV (13% of their mean size) and at most 0.53 eV, in 18 cases, and the formation energies by a mean 0.09 eV (5% of their mean size) and at most 0.59 eV, in 20 cases.", "Between the atoms, a larger slab moved those differences in rev-vdW-DF2 by a mean 0.08 eV (4% of their mean size) and at most 0.37 eV, in 9 cases, and the formation energies by a mean 0.05 eV (4% of their mean size) and at most 0.20 eV, in 9 cases.", "With three times the starts, on the same potential, 1 of 119 states and 1 of 15 tops were new or over 0.05 eV lower."], "sites": [{"site_under_the_outermost_atoms_Å": 1.0, "the_guest_lies": "beside or over the vacancy, rather than in it", "formation_energy_eV": {"rev-vdW-DF2": 2.57, "RPBE": 2.5, "BEEF-vdW": 2.55, "r²SCAN+rVV10": 2.93, "range": "0.43 eV, 16% of their mean size", "signs": "agree"}, "in_rev-vdW-DF2": {"move_off_the_site_Å": 1.84, "height_over_the_clean_face's_outermost_atoms_Å": 0.79, "nearest_neighbours_Å": {"Si": [2.54, 2.54, 2.62]}, "bader_charge_e": 0.15, "largest_move_of_a_film_atom_Å": 0.25, "it_and_its_neighbours_Å": "Ge 0.00 0.00 0.79; Si 2.36 0.52 0.00; Si 0.35 -2.39 0.00; Si -1.91 1.32 -0.40"}}, {"site_under_the_outermost_atoms_Å": 1.3, "the_guest_lies": "beside or over the vacancy, rather than in it", "formation_energy_eV": {"rev-vdW-DF2": 2.55, "RPBE": 2.51, "BEEF-vdW": 2.59, "r²SCAN+rVV10": 2.89, "range": "0.38 eV, 14% of their mean size", "signs": "agree"}, "in_rev-vdW-DF2": {"move_off_the_site_Å": 1.78, "height_over_the_clean_face's_outermost_atoms_Å": -0.16, "nearest_neighbours_Å": {"Si": [2.52, 2.55, 2.72, 2.92], "Ti": [2.83]}, "bader_charge_e": -0.07, "largest_move_of_a_film_atom_Å": 1.47, "it_and_its_neighbours_Å": "Ge 0.00 0.00 -0.16; Si -2.37 0.83 0.09; Si 0.23 -2.51 0.21; Si 2.10 -0.10 -1.89; Ti -2.05 -1.57 -1.33; Si -0.59 -0.23 -3.01"}}, {"site_under_the_outermost_atoms_Å": 4.2, "the_guest_lies": "in the site", "formation_energy_eV": {"rev-vdW-DF2": 4.68, "RPBE": 4.57, "BEEF-vdW": 4.8, "r²SCAN+rVV10": 5.24, "range": "0.67 eV, 14% of their mean size", "signs": "agree"}, "in_rev-vdW-DF2": {"move_off_the_site_Å": 0.45, "height_over_the_clean_face's_outermost_atoms_Å": -3.79, "nearest_neighbours_Å": {"Si": [2.47, 2.47, 2.52, 2.75, 2.75, 2.79, 2.79, 2.95]}, "bader_charge_e": -0.01, "largest_move_of_a_film_atom_Å": 0.18, "it_and_its_neighbours_Å": "Ge 0.00 0.00 -3.79; Si -1.01 -1.59 -2.19; Si 1.13 1.51 -2.19; Si -2.05 1.42 -3.45; Si -2.34 -0.60 -5.11; Si -0.27 2.40 -5.11; Si 0.31 -2.26 -5.39; Si 2.23 0.51 -5.39; Si -0.54 0.38 -6.66"}}, {"site_under_the_outermost_atoms_Å": 4.5, "outcome": "No minimum was found with the guest on that site. DFT's starts ended 2 with one of the film's atoms moved by over 1.5 Å."}], "doubts": ["Some of these results are doubtful; see the notes after them."], "notes_on_the_results": {"doubts": ["The state at 1.0 Å isn't the lowest that was found. A structure with the guest over 2.4 Å from the site lies 0.10 eV lower, in rev-vdW-DF2 on the structures' mesh, and such structures weren't sought for themselves.", "The state at 1.3 Å has one of the film's atoms 1.5 Å off its site, so its energy includes that rearrangement."]}, "run_times": ["rev-vdW-DF2 single points on a crystal at several volumes in VASP, 3 runs (2 to 6 atoms): 539 to 1,139 s each on 16 vCPUs (AMD EPYC).", "RPBE single points on a crystal at several volumes in VASP, 3 runs (2 to 6 atoms): 40 to 303 s each on 16 vCPUs (AMD EPYC, Intel Xeon).", "BEEF-vdW single points on a crystal at several volumes in VASP, 3 runs (2 to 6 atoms): 414 to 1,017 s each on 16 vCPUs (AMD EPYC).", "r²SCAN+rVV10 single points on a crystal at several volumes in VASP, 3 runs (2 to 6 atoms): 160 to 1,072 s each on 16 vCPUs (AMD EPYC).", "a search with the learned potential PET-MAD, 5 runs (72 atoms): 45 to 145 s each on 16 vCPUs (AMD EPYC, Intel Xeon).", "rev-vdW-DF2 relaxation of a slab in VASP, with the learned potential PET-MAD choosing the steps, 10 runs (72 atoms): 470 to 2,848 s each on 16 vCPUs (AMD EPYC, Intel Xeon).", "rev-vdW-DF2 single point on a slab in VASP, with Bader's charges by critic2, 6 runs (72 atoms): 879 to 3,992 s each on 16 vCPUs (AMD EPYC, Intel Xeon).", "RPBE, BEEF-vdW and r²SCAN+rVV10 single points on a slab in VASP, 4 runs (72 atoms): 4,184 to 9,308 s each on 16 vCPUs (AMD EPYC, Intel Xeon).", "rev-vdW-DF2 test for spin in VASP, 4 runs (72 atoms): 1,034 to 2,781 s each on 16 vCPUs (Intel Xeon)."]}